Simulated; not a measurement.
{"formula": "Fe2Pt3Au", "space_group": "P4/mmm", "property": "orbital make-up of the electronic states", "method": {"name": "r²SCAN, with Löwdin's projections of the states", "program": "our DFT code", "known_error": "In our tests on 61 crystals, our DFT code and VASP agreed within 0.05 eV on a centre and 1 point on a share nine times in ten, but another choice of orbitals often changes a share by 10 to 60% of itself, and typically moves a centre by 0.1 eV, or by 0.3 for an early metal's d and 0.7 for a metal's p."}, "notes": ["Our DFT code projects the states on free atoms' orbitals, made orthogonal by Löwdin's method, and our own script averages over energy, so counts and shares are approximate.", "A shell's centre is the mean energy of the middle 80% of its filled states, over all its element's atoms, and its marks are the means around their 10% and 90% points. Its count includes its share of the bonds, so a formally empty shell has one too.", "Energies are from the Fermi level, and states are counted down to −12 eV. A shell may have gaps between its marks, so its centre is a mean and needn't be a level. Weight in a distant band can pull a mark far out, and the centre too.", "Densities of states are of both spins, and are converged to about 5%, except beside narrow peaks and in dips. Those at the Fermi level are averaged over about 0.1 eV, so beside a steep edge they take in its tail.", "The rest of the states lies in shells that aren't named, such as most elements' outer s, or in no orbital, as between the atoms. Most metals' empty p shells aren't projected on, so their neighbours' counts and shares take in part of that weight.", "These states are calculated without spin–orbit coupling, which would split Au 5d and Pt 5d.", "The remaining notes are on the crystal's structure and ground state.", "r²SCAN puts the magnetic metals Cr, Fe and Co too low in energy beside many of their compounds, so one that has been made can seem unstable, most of all where that element is among its competing phases.", "r²SCAN can give a metal moments that are too large, or that the real one lacks, and can choose the wrong order."], "caution": "The crystal's structure or ground state is in some doubt; see the notes after the results.", "structure": {"cell": {"a": 2.77, "c": 11.553}, "sites": [["Fe", "2g", 0, 0, 0.1595], ["Pt", "1c", 0.5, 0.5, 0], ["Pt", "2h", 0.5, 0.5, 0.3117], ["Au", "1b", 0, 0, 0.5]], "relaxed_in": "r²SCAN", "starting_structure": "a calculated one from the Alexandria database"}, "values": {"filled_shells": {"Fe 3d": {"electrons_per_atom": 6.5, "centre_eV": -3.46, "lower_mark_eV": -5.6, "upper_mark_eV": -0.8}, "Pt 5d": {"electrons_per_atom": 9.1, "centre_eV": -3.46, "lower_mark_eV": -5.9, "upper_mark_eV": -1.2}, "Au 5d": {"electrons_per_atom": 9.7, "centre_eV": -4.38, "lower_mark_eV": -6.5, "upper_mark_eV": -1.9}}, "states_at_the_fermi_level_per_eV_per_atom": 0.66, "mean_states_per_eV_per_atom_in_ranges_from_the_fermi_level": {"−1.5 to 0 eV": 0.89, "−0.3 to 0 eV": 0.75, "0 to 0.3 eV": 0.58, "0 to 1.5 eV": 0.68}, "shares_at_the_fermi_level_percent": {"Fe 3d": 50, "Pt 5d": 26, "Au 5d": 5, "the rest": 20}, "states_at_the_fermi_level_per_eV_per_atom_of_its_element": {"Fe 3d": 0.98, "Pt 5d": 0.34, "Au 5d": 0.2}}, "ground_state": {"method": "r²SCAN", "program": "our DFT code", "energy_above_hull_meV_per_atom": 31, "magnetic_order": "ferromagnetic", "kind_of_order_is_decided_in_this_method": false}, "notes_on_the_results": {"notes": ["Within 1.5 eV of the Fermi level the density of states, per eV and atom and averaged over about 0.1 eV, is highest (1.31) at −1.15 eV. Within 1.5 eV of the Fermi level it is lowest (0.45) at +0.60 eV.", "The remaining notes are on the crystal's structure and ground state.", "The magnetic order is undecided, since the lowest states are too close to rank with confidence."]}, "run_times": {"this_property": ["Our DFT code, r²SCAN single point with density of states (6 atoms, 507 k-points, 3,456-point k-mesh for the density of states, spin-polarised): 27 s on 16 vCPUs (AMD EPYC)."]}}